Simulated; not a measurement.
{"property": "XPS core-level shifts at a defect", "host": "β-Ga₂O₃", "formula": "Ga2O3", "space_group": "C2/m", "defect": "Ge on a site of Ga", "symbol": "Ge_Ga(+1)", "charge": 1, "series": ["Core-level shifts of the host's atoms around a guest on a site of Ga in β-Ga₂O₃"], "method": "Every value is calculated by DFT, and not measured, in the plane-wave PAW program VASP 6.6.1. The cell has 170 sites, on a lattice from r²SCAN in our DFT code, with one mean-value k-point, a cutoff of 410 eV, a finer grid for the density than usual and the PAW files Ga_d_GW, Ge_d_GW and O. The start is the lowest state of this charge in an earlier search of many sites, shapes and spins, in r²SCAN and HSE06. Its relaxation is in the meta-GGA r²SCAN, as a closed shell. That state's bonds, charges and core levels are used to choose at most three atoms, within 5.5 Å of the defect. On that structure, r²SCAN, the screened hybrid HSE06 and the GGA PBEsol give each one's binding energy as the difference of two total energies (ΔSCF), without and with a whole core hole. Its electron leaves the cell, the valence electrons relax, and the atoms and the other core electrons are held. The hole has no spin, and there is no spin–orbit coupling. Such an energy holds a constant of the PAW file, so only its shift is given, from a reference in the same supercell. Our own code aligns each cell with the perfect one by its far atoms' core levels, and takes out the potential of a charged defect's images, as Kumagai and Oba's point charges (Phys. Rev. B 89, 195205) in the crystal's calculated static permittivity. Bader charges are from critic2, with the smooth valence density summed in the whole density's basins, so they can differ from all-electron ones. The warm-ups start from neutral atoms' density, which in a charged cell draws a harmless warning from VASP's mixer (BRMIX).", "definitions": "A positive shift is to a higher binding energy. It's that between two peaks of one sample, with one Fermi level, in the limit of few defects. A defect that moves the Fermi level also moves all the peaks together, which isn't counted. A charged defect's own potential is counted, with no screening by free carriers or by a nearby defect of the other sign. The initial-state part is from the Kohn–Sham core level in the ground state, and the screening part is the rest, which is negative where the electrons screen the hole better than at the reference. The final state is the one that an SCF with a closed shell reached, and there are no satellites, widths or intensities. Few atoms lie beside a dilute defect, so a shift doesn't show that its peak could be seen. A small v is a vacancy.", "lab_check": "This method missed its lab check, whose mark was a mean miss of 25%. On 36 shifts of a host's atom with one or two known bonds changed, r²SCAN's mean miss was 0.63 eV, or 56% of the measured shifts' mean size (59% in HSE06 and 52% in PBEsol). Of the 34 that were measured at 0.3 eV or more, it gave 33 the right sign and 1 almost no shift, but it gave the smaller shift of Si–H in silicon the wrong sign. All are lines of O, C, Si, Ge or As, so no metal's line was checked, and none was measured at a lone defect in a bulk crystal. They are of the same bond at a surface, at an interface or in a film, where its strain, screening and charge differ. Our shift was too large in 13 of the 14 where our defect was charged (mostly O–H), and too small in 15 of the 22 where it was neutral. On 6 shifts between two forms of a guest, mostly in heavily doped or implanted samples, r²SCAN's mean miss was 2.55 eV (89%), with every sign right. Most of that miss is from two shifts in SiO₂ between forms of opposite charge, which it made about 2.5 times too large.", "known_error": "In our tests in r²SCAN, a cell about twice as large moved 35 shifts at 16 charged defects by a mean 0.02 eV (1.5% of their mean size) and at most 0.08, and 12 shifts at 6 neutral ones by a mean 0.04 eV (6%) and at most 0.15, at a deep defect in silicon. A cutoff of 600 eV with harder PAW files for the light elements moved 20 shifts by a mean 0.01 eV (0.7%). Like atoms' core levels in the perfect cells differ by up to 0.04 eV, and mostly by under 0.01, so a shift of under 0.1 eV means little. Searching 61 defects again, with three times the random moves, found a lower state at 7 of their 183 stable charges (4%).", "notes": ["Ge's own line isn't given, as this defect is the reference for Ge's other forms in this crystal."], "lines": [{"line": "O 1s", "atom": "O5", "which": "the O whose bonds the defect changes most, or one of several such, which is on or near a site of its own, 1.8 Å from the nearest part of the defect", "neighbours_in_r²SCAN": "1 Ge at 1.78 Å and 3 Ga at 2.06 to 2.18 Å", "Bader_charge_in_r²SCAN_e": -1.3, "against": "the line of O on the same kind of site in the perfect crystal", "shift_eV": {"r²SCAN": 0.84, "HSE06": 0.86, "PBEsol": 0.77}, "shift_from_the_mean_line_of_all_its_sites_eV": {"r²SCAN": 0.94, "HSE06": 0.96, "PBEsol": 0.88}, "agreement_between_methods": "The three methods agree on the sign. They span 0.09 eV, or 11% of their mean size.", "parts_in_r²SCAN_eV": {"initial_state": 0.82, "screening": 0.02}, "alignment_and_images_included_in_r²SCAN_eV": 0.28, "reference_sites_in_r²SCAN": [{"is_this_atom's": true, "share": 0.33, "neighbours": "4 Ga at 1.87 to 2.08 Å", "Bader_charge_e": -1.31, "shift_from_the_mean_eV": 0.1}, {"share": 0.33, "neighbours": "3 Ga at 1.84 to 1.94 Å", "Bader_charge_e": -1.3, "shift_from_the_mean_eV": 0.12}, {"share": 0.33, "neighbours": "3 Ga at 1.84 to 1.94 Å", "Bader_charge_e": -1.3, "shift_from_the_mean_eV": -0.22}]}, {"line": "O 1s", "atom": "O4", "which": "of the O at and around the defect, the one with the largest initial-state shift, which is on or near a site of its own, 1.8 Å from the nearest part of the defect", "neighbours_in_r²SCAN": "1 Ge at 1.77 Å and 2 Ga at 1.88 to 2.02 Å", "Bader_charge_in_r²SCAN_e": -1.29, "against": "the line of O on the same kind of site in the perfect crystal", "shift_eV": {"r²SCAN": 1.07, "HSE06": 1.1, "PBEsol": 1.01}, "shift_from_the_mean_line_of_all_its_sites_eV": {"r²SCAN": 1.19, "HSE06": 1.23, "PBEsol": 1.12}, "agreement_between_methods": "The three methods agree on the sign. They span 0.09 eV, or 8% of their mean size.", "parts_in_r²SCAN_eV": {"initial_state": 1.09, "screening": -0.02}, "alignment_and_images_included_in_r²SCAN_eV": 0.28, "reference_sites_in_r²SCAN": [{"share": 0.33, "neighbours": "4 Ga at 1.87 to 2.08 Å", "Bader_charge_e": -1.31, "shift_from_the_mean_eV": 0.1}, {"is_this_atom's": true, "share": 0.33, "neighbours": "3 Ga at 1.84 to 1.94 Å", "Bader_charge_e": -1.3, "shift_from_the_mean_eV": 0.12}, {"share": 0.33, "neighbours": "3 Ga at 1.84 to 1.94 Å", "Bader_charge_e": -1.3, "shift_from_the_mean_eV": -0.22}]}, {"line": "Ga 2p", "atom": "Ga7", "which": "of the Ga at and around the defect, the one with the largest initial-state shift, which is on or near a site of its own, 3.1 Å from the nearest part of the defect", "neighbours_in_r²SCAN": "4 O at 1.83 to 1.88 Å", "Bader_charge_in_r²SCAN_e": 1.92, "against": "the line of Ga on the same kind of site in the perfect crystal", "shift_eV": {"r²SCAN": 0.51, "HSE06": 0.52, "PBEsol": 0.49}, "shift_from_the_mean_line_of_all_its_sites_eV": {"r²SCAN": 0.56, "HSE06": 0.56, "PBEsol": 0.56}, "agreement_between_methods": "The three methods agree on the sign. They span 0.03 eV, or 6% of their mean size.", "parts_in_r²SCAN_eV": {"initial_state": 0.51, "screening": 0.0}, "alignment_and_images_included_in_r²SCAN_eV": 0.27, "reference_sites_in_r²SCAN": [{"is_this_atom's": true, "share": 0.5, "neighbours": "4 O at 1.84 to 1.87 Å", "Bader_charge_e": 1.91, "shift_from_the_mean_eV": 0.04}, {"share": 0.5, "neighbours": "6 O at 1.94 to 2.08 Å", "Bader_charge_e": 2.0, "shift_from_the_mean_eV": -0.04}]}], "structure_in_r²SCAN": {"shape": "One Ge lies on a 4-fold site of Ga, with 4 O at 1.76 to 1.78 Å. The site of Ga that holds Ge is of kind 1 of 2, which has 4 O at 1.84 to 1.87 Å in the perfect crystal.", "largest_force_eV_per_Å": 0.03, "triplet_above_the_closed_shell_at_this_structure_and_k_point_eV": 3.57, "nearest_and_most_shifted_atoms": {"columns": "atom, x, y and z (Å from the defect's middle), Bader charge (e), and initial-state shift (eV; Ga 2p and O 1s) from its own site in the perfect crystal, or for one of the defect's own atoms from its reference", "rows": ["Ge1 0.000 0.000 0.000 +2.44 –", "O2 -0.460 -0.001 -1.701 -1.29 +1.04", "O3 0.953 1.464 0.282 -1.29 +1.08", "O4 0.954 -1.464 0.278 -1.29 +1.09", "O5 -1.281 0.001 1.237 -1.30 +0.82", "Ga6 -0.025 3.049 0.005 +1.92 +0.51", "Ga7 -0.019 -3.051 0.003 +1.92 +0.51", "O8 -2.859 -1.513 -0.531 -1.30 +0.30", "O9 -2.861 1.517 -0.530 -1.30 +0.29", "O10 3.240 0.001 -0.527 -1.30 +0.35", "Ga11 -3.250 0.001 0.620 +2.00 +0.36", "Ga12 -0.097 1.544 -2.953 +2.00 +0.42", "Ga13 -0.099 -1.547 -2.954 +2.00 +0.43", "Ga14 2.943 -1.513 0.640 +2.00 +0.43", "Ga15 2.942 1.512 0.645 +2.00 +0.43", "O16 0.417 -1.520 3.019 -1.30 +0.33"]}, "primitive_cell_Å": ["0.0000 3.0398 0.0000", "-1.3888 0.0000 5.6410", "6.1283 -1.5199 0.0022"], "supercell_matrix": [[-2, -2, -1], [-4, 1, 0], [1, -1, -2]], "nearest_image_Å": 12.6}, "run_times": ["r²SCAN relaxation in VASP, with core levels and a triplet's single point (170 atoms): 1,787 s on 16 vCPUs (Intel Xeon).", "r²SCAN relaxation of the perfect cell in VASP, with core levels (170 atoms): 1,010 s on 16 vCPUs (AMD EPYC).", "r²SCAN single point in VASP, and its Bader charges in critic2, 2 runs (170 atoms): 582 to 614 s each on 16 vCPUs (AMD EPYC).", "r²SCAN single points without a core hole and with each, in VASP, from a semilocal warm-up, 3 runs (170 atoms): 1,475 to 2,180 s each on 16 vCPUs (AMD EPYC).", "HSE06 single point without a core hole, in VASP, from a semilocal warm-up, 2 runs (170 atoms): 2,408 to 2,645 s each on 16 vCPUs (AMD EPYC).", "HSE06 single point with a core hole, in VASP, from a semilocal warm-up, 8 runs (170 atoms): 2,048 to 4,029 s each on 16 vCPUs (AMD EPYC, Intel Xeon).", "PBEsol single points without a core hole and with each, in VASP, from a semilocal warm-up, 3 runs (170 atoms): 679 to 1,444 s each on 16 vCPUs (AMD EPYC).", "PBEsol single point without a core hole, in VASP, from a semilocal warm-up (170 atoms): 371 s on 16 vCPUs (AMD EPYC)."]}